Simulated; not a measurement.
{"formula": "KCaPuCl6", "space_group": "P-31c", "property": "relaxed structure and formation energy", "method": {"name": "r²SCAN+rVV10", "program": "dft", "known_error": "On compounds of Pa to Cm in our tests, with or without rVV10, it missed over 50 measured formation enthalpies by 0.07 to 0.08 eV per atom and 147 volumes by 2.2% on average."}, "notes": ["A learned potential took the relaxation's first steps, and DFT finished it. No distortion of lower symmetry was looked for, except any that an order of spins or orbitals brings, so the crystal may be unstable against one.", "The values with spin–orbit coupling rest on a further run, with no atom moved and the spins started along c. All the others leave it out. With Pa to Cm we haven't tested the coupling's effect on the formation energy against measurement, and it can differ much between functionals and between programs.", "The hull is built from a list of measured and predicted phases of these elements, in the same method. Most of those were relaxed by a learned potential and then loosely by DFT, which in a few left the potential's cell as it was.", "In our tests the cohesive energies of Th to Cm missed by up to 1 eV per atom.", "The density takes Pu's mass number as 244.", "The formation energy is relative to bcc K, fcc Ca, distorted δ-Pu (not its usual form, antiferromagnetic in r²SCAN+rVV10, unlike the real metal) and Cl₂ molecules.", "Our list of phases has no other structure of this formula, so none was compared.", "A partly filled 5f shell has several states in r²SCAN, and a calculation can end in one that is up to 0.1 eV per atom above the lowest, with another gap and another ranking of the magnetic orders.", "The moments on plutonium are the spins alone, without the orbital moment, which opposes the spin and is usually as large or larger. The real moments on plutonium, and their order, may be quite different, or they may vanish. With five 5f electrons plutonium's real moment is about 1 μB at most, and with six it is zero, so a larger spin here doesn't mean a larger real moment.", "Plutonium has no stable isotope, so this crystal is radioactive.", "With spin–orbit coupling a gap in r²SCAN+rVV10 is usually too narrow, so it needn't be nearer the real one than the gap without.", "r²SCAN+rVV10 can choose the wrong magnetic order, or give one to a crystal that really has none."], "caution": "Some of these results are doubtful; see the notes after them.", "structure": {"cell": {"a": 7.148, "c": 12.701}, "sites": [["K", "2b", 0, 0, 0], ["Ca", "2c", "1/3", "2/3", 0.25], ["Pu", "2d", "2/3", "1/3", 0.25], ["Cl", "12i", 0, 0.3649, 0.632]], "relaxed_in": "r²SCAN+rVV10", "before_relaxation": {"source": "a calculated one from the Alexandria database", "space_group": "P-31c", "cell": {"a": 7.225, "c": 13.457}, "sites": [["K", "2b", 0, 0, 0], ["Ca", "2c", "1/3", "2/3", 0.25], ["Pu", "2d", "2/3", "1/3", 0.25], ["Cl", "12i", 0.0025, 0.3666, 0.6386]]}}, "values": {"formation_energy_eV_per_atom": -2.54, "energy_above_hull_meV_per_atom": 48, "cohesive_energy_eV_per_atom": 4.17, "band_gap_eV": 1.12, "gap_is_direct": true, "least_direct_gap_eV": 1.12, "density_g_per_cm3": 3.17, "volume_Å3_per_atom": 31.22, "magnetic_order": "ferromagnetic", "kind_of_order_is_decided_in_this_method": false, "net_moment_μB_per_formula_unit": 5.0, "formation_energy_with_spin_orbit_eV_per_atom": -2.528, "band_gap_with_spin_orbit_eV": 0.97, "dimensions_of_bonding": 3, "is_polar": false, "nearest_neighbours_Å": {"Ca–Cl": 2.73, "Pu–Cl": 2.73, "K–Cl": 3.1}, "neighbours": {"K": "6 Cl at 3.10 Å [KCl₆ octahedron, angles 86 to 94°]", "Ca": "6 Cl at 2.73 Å [CaCl₆ octahedron, angles 82 to 94°]", "Pu": "6 Cl at 2.73 Å [PuCl₆ octahedron, angles 82 to 94°]", "Cl": "1 Ca at 2.73 Å, 1 Pu at 2.73 Å and 1 K at 3.10 Å"}, "lowest_mixture_of_other_formulas": [{"formula": "K2PuCl5", "space_group": "Pnma", "share_of_atoms": 0.444, "formation_energy_eV_per_atom": -2.459, "structure_is_from": "the Materials Project"}, {"formula": "CaCl2", "space_group": "Pbca", "share_of_atoms": 0.333, "formation_energy_eV_per_atom": -2.808, "structure_is_by_analogy": true}, {"formula": "PuCl3", "space_group": "P6_3/m", "share_of_atoms": 0.222, "formation_energy_eV_per_atom": -2.514, "structure_is_from": "the Materials Project"}], "energy_above_that_mixture_meV_per_atom": 48}, "notes_on_the_results": {"notes": ["Through its 6 Cl, Ca shares edges with 3 Pu. Through its 6 Cl, Pu shares edges with 3 Ca. That count leaves out K.", "The CaCl₂ in the mixture lies 10 meV per atom below a measured form, which is in space group Pnnm (COD 1011280).", "The magnetic order is undecided, since the lowest states are too close to rank with confidence. The spins lie 7.1 Å or more apart and hardly couple, so they would be paramagnetic at all but the lowest temperatures.", "A distortion to a lower symmetry strains the crystal by up to 0.4% and shifts atoms by up to 0.02 Å, which is averaged out in the structure that is given.", "The band gap is direct, at M. Both edges of the gap belong to the majority spin. The valence bands are as high at L, to within 0.01 eV. r²SCAN puts the filled 5f levels of plutonium too high and the empty ones too low, so the real gap may be much wider than r²SCAN's, as it was by 1.5 to 2 eV in our tests of three dioxides."]}, "run_times": {"relaxation_and_ground_state": ["The learned potential PET-OMat, first guess at the structure, which DFT may not use (18 atoms): 17 s on 4 vCPUs (Intel Xeon).", "r²SCAN+rVV10 single point, 25 runs (spin-polarised): from 20 s (18 atoms, 48 k-points, light settings) to 4.9 min (18 atoms, 108 k-points) on 16 vCPUs, summing to 41 min.", "r²SCAN+rVV10 relaxation, 3 runs (18 atoms, spin-polarised): from 50 s (75 k-points, 2 steps) to 3.7 min (75 k-points, 7 steps) on 16 vCPUs, summing to 7.5 min.", "r²SCAN+rVV10 relaxation (36 atoms, 12 k-points, spin-polarised, 6 steps): 11 min on 32 vCPUs (Intel Xeon).", "r²SCAN+rVV10 relaxation, with its SCF unconverged (36 atoms, 12 k-points, spin-polarised): 5.6 min on 16 vCPUs (Intel Xeon).", "r²SCAN+rVV10 single point with band energies, 3 runs (18 atoms, spin-polarised): from 62 s (12 k-points, bands at 15 k-points) to 2.6 min (75 k-points, bands at 57 k-points) on 16 vCPUs (Intel Xeon), summing to 5.9 min.", "r²SCAN+rVV10+SOC single point with band energies, 2 runs (18 atoms, 12 k-points): 5.0 min (bands at 15 k-points) and 24 min (with a search for the band edges over many further k-points) on 16 vCPUs (Intel Xeon).", "Together these used 29 vCPU-hours."]}}